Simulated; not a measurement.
{"formula": "Y4C2BiS", "space_group": "P-6m2", "property": "plasma frequency and Fermi velocity", "method": {"name": "r²SCAN", "program": "The DFT code and BoltzTraP2 26.3.1", "known_error": "In our tests on 28 metals, its plasma frequencies missed the measured ones by 13% in the median and were mostly too high, most of all in the magnets Fe and FeSn, at 1.7 and 2.6 times the measured."}, "notes": ["BoltzTraP2 interpolated the bands from 260 irreducible k-points. The sums over the Fermi surface are at 300 K, without spin–orbit coupling. The plasma frequency is Drude's, unscreened. All electrons are taken to have one mean free path λ, which isn't calculated. Correlations that make electrons heavier are left out."], "values": {"plasma_frequency_eV": 2.98, "rms_fermi_velocity_1e5_m_per_s": 7.07, "resistivity_times_mean_free_path_1e-16_ohm_m2": 46.6, "lowest_plasma_frequency_eV": 0.5, "highest_plasma_frequency_eV": 3.63, "resistivity_times_mean_free_path_along_best_axis_1e-16_ohm_m2": 31.9, "resistivity_times_mean_free_path_along_worst_axis_1e-16_ohm_m2": 599}, "structure": {"cell": {"a": 3.701, "c": 14.169}, "sites": [["Y", "2g", 0, 0, 0.3681], ["Y", "2h", "1/3", "2/3", 0.1808], ["C", "2i", "2/3", "1/3", 0.2712], ["Bi", "1a", 0, 0, 0], ["S", "1d", "1/3", "2/3", 0.5]], "relaxed_in": "r²SCAN", "starting_structure": "a calculated one from the Open Quantum Materials Database"}, "ground_state": {"method": "r²SCAN", "program": "dft", "energy_above_hull_meV_per_atom": 37, "magnetic_order": "none"}, "notes_on_the_results": {"notes": ["The plasma frequency is 3.63 eV in the ab plane and 0.50 along c, with a root mean square of 2.98. On their own k-mesh, these sums have 0.14 states per eV and atom at the Fermi level.", "The resistivity times λ is 31.9 × 10⁻¹⁶ Ω m² in the ab plane and 599 along c, with a harmonic mean of 46.6."]}, "run_times": {"this_property": ["r²SCAN single point with band energies, 2 runs (8 atoms, 363 k-points): 16 s (bands at 63 k-points) and 21 s (bands at 108 k-points) on 4 vCPUs (AMD EPYC).", "r²SCAN single point with band energies, 3 runs (8 atoms, 363 k-points): from 10 s (bands at 260 k-points) to 15 s (bands at 320 k-points) on 16 vCPUs (AMD EPYC), summing to 39 s.", "BoltzTraP2, band interpolation and Boltzmann transport, 3 runs (8 atoms, 4 bands): from 7 s (108 irreducible k-points) to 8 s (63 irreducible k-points) on 4 vCPUs (AMD EPYC), summing to 22 s.", "Together these used 14 vCPU-minutes."]}}